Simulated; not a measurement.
{"material": "HfO2 with Ga on 18.8% of the cation sites and compensating vacancies on 4.69% of the O sites, stress-free", "series": ["Fluorite oxides with 6 Ga on cation sites and 3 anion vacancies, in a cell of 32 formula units, stress-free: the host changes", "HfO2 with 6 X on cation sites and 3 anion vacancies, in a cell of 32 formula units, stress-free: the element X changes", "HfO2 with 2n Ga on cation sites and n anion vacancies, in a cell of 32 formula units, stress-free: the number n changes"], "method": "Plane-wave PAW DFT in our DFT code, with static nuclei, in a neutral periodic cell of 32 formula units, Hf26Ga6O61. Structures were searched with the learned potential PET-MAD, which also proposed the steps, and relaxed on r²SCAN+rVV10's forces at the k-point (¼, ¼, ¼). Values in r²SCAN, PBEsol and LDA are each relaxed again in that functional, on its own lattice, and HSE06's are single points on the r²SCAN+rVV10 structures. Energies, gaps and charges are taken on four k-points that include Γ, after a search for lower electronic states, which also tries spin in the main method, and in the others if the gap is narrow. A gap is between the last filled and the first empty level there, a defect's included. The smooth cutoff is centred at 570 eV, or 510 eV in HSE06. The cell's edges are free and its angles held, but for the monoclinic phase's own. The polar phase's long axis is a, its polar and spacer layers alternate along b, and its polar axis is c. Space groups are those of the pure oxides. Each phase was tested for a plateau by relaxing its atoms further, towards 0.001 eV/Å, and then its cell if they moved, and any fall of over 0.5 meV per formula unit was kept. The cations are in one fixed quasi-random arrangement. Coordinations are Hoppe's effective ones, with their weighted bond lengths. PET-MAD tried each compensating vacancy or guest anion on each site in turn, separately in each stress-free phase. With several such vacancies that reaches only a few of their arrangements, so a phase's lowest one may lie several to tens of meV per formula unit under the one that is given. The search for the tetragonal phase leans against forms in which Hf and Zr lose their eighth bond, and of two searches for a sevenfold phase, one that keeps it whole is preferred to one that half collapses. Two cells' levels are lined up by the mean electrostatic potential at their O atoms. There is no vibrational, surface or interface energy.", "known_errors": ["The checks against measurements give mean differences, for r²SCAN+rVV10 unless another method is named. Our marks were set beforehand. A value's is in brackets, and changes between compositions or stresses have to be within 50% of their size, with 80% going the right way.", "The polar phase's lattice constants, against measured ones of HfO2 with Ce, Y or Zr and of ZrO2: 0.6% off on 16 values (mark 1%). This met our marks.", "The HSE06 gap, against a film of Hf0.5Zr0.5O2: 6% too high on 1 value (mark 10%). This met our marks.", "The tetragonal phase's energy over the monoclinic's at 0 K, against the heats of that change in hot HfO2 and ZrO2: 28% too high on 2 values (mark 30%); the change is 98% off. This missed our marks.", "Whether the dopants with which one lab found a high remanent polarisation (Y, La, Sr, Ba, Nd, Sm and Er) favour polar over monoclinic HfO2, at 6.25%, more than those with a low one (Al, Ga, In, Mg, Co and Ni): 42 of 42 pairs go the right way. This met our marks. The order within either group wasn't tested.", "Which way HfO2's phases move with more Y, Sr, Ba, Mg or Ce, against experiment: 5 of 6 go the right way. This met our marks. The wrong one is Mg's.", "Other dopants weren't checked, nor the effects of vacancies or strain.", "VASP's r²SCAN+rVV10 differs by 6% on 23 energies (of 36 meV per formula unit on average).", "In undoped crystals, on 33 energies (of 47 meV per formula unit on average), the differences from the RPA are 6% for r²SCAN+rVV10, 33% for r²SCAN, 13% for PBEsol, 35% for LDA and 50% for HSE06.", "A doped cell's stress-free phases are searched twice, the second time harder. So a lower form may remain.", "Another quasi-random arrangement of the dopants changed 84 energies between phases by 24% on average, and 28 meV per formula unit at most."], "doubts": ["Some of these results are doubtful; see the notes after them."], "energy_over_the_polar_phase_meV_per_formula_unit": {"monoclinic (P2₁/c)": {"r²SCAN+rVV10": -66.1, "r²SCAN": -80.2, "PBEsol": -78.3, "LDA": -70.1, "HSE06": -91.4, "methods_agree_on_the_sign": "yes"}, "antipolar orthorhombic (Pbca)": {"r²SCAN+rVV10": -11.0, "r²SCAN": -4.8, "PBEsol": -7.8, "LDA": -12.3, "HSE06": -2.2, "methods_agree_on_the_sign": "yes"}, "tetragonal (P4₂/nmc)": {"r²SCAN+rVV10": -45.1, "r²SCAN": -45.3, "PBEsol": -45.6, "LDA": -51.3, "HSE06": -50.3, "methods_agree_on_the_sign": "yes"}, "non-polar orthorhombic (Pbcn)": {"r²SCAN+rVV10": 26.9, "r²SCAN": -9.0, "PBEsol": 22.7, "HSE06": -31.2, "methods_agree_on_the_sign": "no among these, but there is no value in LDA"}}, "lowest_of_these": {"r²SCAN+rVV10": "monoclinic", "r²SCAN": "monoclinic", "PBEsol": "monoclinic", "LDA": "monoclinic", "HSE06": "monoclinic"}, "r²SCAN+rVV10_over_the_polar_phase_in_two_other_quasi_random_arrangements_searched_once_meV_per_formula_unit": [{"monoclinic": -66.4, "antipolar": -9.7, "tetragonal": -51.5, "Pbcn": 24.5}, {"monoclinic": 12.1, "antipolar": 40.7, "tetragonal": -20.6}], "changes": {"from": "HfO2, stress-free", "the monoclinic (P2₁/c) phase's energy over the polar phase's, in meV per formula unit": {"r²SCAN+rVV10": -21.9, "r²SCAN": -18.5, "PBEsol": -17.5, "LDA": -20.5, "HSE06": -22.1, "methods_agree_on_the_sign": "yes"}, "the antipolar orthorhombic (Pbca) phase's energy over the polar phase's, in meV per formula unit": {"r²SCAN+rVV10": 8.8, "r²SCAN": 11.2, "PBEsol": 8.9, "LDA": 6.3, "HSE06": 11.2, "methods_agree_on_the_sign": "yes"}, "the tetragonal (P4₂/nmc) phase's energy over the polar phase's, in meV per formula unit": {"r²SCAN+rVV10": -126.4, "r²SCAN": -128.0, "PBEsol": -120.9, "LDA": -119.6, "HSE06": -127.5, "methods_agree_on_the_sign": "yes"}, "the non-polar orthorhombic (Pbcn) phase's energy over the polar phase's, in meV per formula unit": {"r²SCAN+rVV10": -39.0, "r²SCAN": -29.4, "PBEsol": -39.9, "HSE06": -27.1, "methods_agree_on_the_sign": "yes among these, but there is no value in LDA"}, "the polar phase's gap, in eV": {"r²SCAN+rVV10": -0.78, "r²SCAN": -0.72, "PBEsol": -0.74, "LDA": -0.68, "HSE06": -0.78, "methods_agree_on_the_sign": "yes"}, "the polar phase's last filled and first empty levels, in eV": {"HSE06": [0.08, -0.71]}}, "phases": {"polar orthorhombic (Pca2₁)": {"search": "PET-MAD relaxed 467 starts, of which 140 kept this phase, and r²SCAN+rVV10 refined 18.", "r²SCAN+rVV10": {"a_b_c_A": [5.202, 4.989, 5.036], "volume_per_cation_site_A3": 32.68, "by_element": {"Ga": {"coordination": 4.7, "bond_A": 1.937, "bader_charge_e": 1.99}, "Hf": {"coordination": 6.4, "bond_A": 2.115, "bader_charge_e": 2.72}, "O": {"coordination": 3.2, "bond_A": 2.082, "bader_charge_e": -1.36}}, "mean_anion_shifts_from_fluorite_A": {"tetragonal_along_a": 0.351, "polar_along_c": 0.205, "antipolar_along_c": 0.296}, "rms_shift_from_the_pure_phase_A": 0.25}, "r²SCAN": {"a_b_c_A": [5.224, 5.002, 5.054]}, "PBEsol": {"a_b_c_A": [5.203, 4.993, 5.038]}, "LDA": {"a_b_c_A": [5.149, 4.952, 4.992]}, "gap_eV": {"r²SCAN+rVV10": 4.2, "r²SCAN": 4.26, "PBEsol": 3.64, "LDA": 3.69, "HSE06": 5.36}, "lowest_sites_found": [{"what": "anion vacancy", "bonded_sites": ["Ga", "Hf", "Hf", "Hf"], "nearest_dopant_A": 2.1, "nearest_vacancy_A": 6.2}, {"what": "anion vacancy", "bonded_sites": ["Ga", "Ga", "Hf"], "nearest_dopant_A": 2.0, "nearest_vacancy_A": 3.1}, {"what": "anion vacancy", "bonded_sites": ["Ga", "Ga", "Hf", "Hf"], "nearest_dopant_A": 2.1, "nearest_vacancy_A": 3.1}]}, "monoclinic (P2₁/c)": {"search": "PET-MAD relaxed 211 starts, of which 209 kept this phase, and r²SCAN+rVV10 refined 9.", "r²SCAN+rVV10": {"a_b_c_A": [5.267, 5.087, 5.097], "angles_deg": [90.0, 90.0, 99.3], "volume_per_cation_site_A3": 33.69, "by_element": {"Ga": {"coordination": 4.9, "bond_A": 1.95, "bader_charge_e": 2.0}, "Hf": {"coordination": 6.4, "bond_A": 2.111, "bader_charge_e": 2.71}, "O": {"coordination": 3.2, "bond_A": 2.08, "bader_charge_e": -1.35}}}, "r²SCAN": {"a_b_c_A": [5.288, 5.103, 5.107], "angles_deg": [90.0, 90.0, 99.5]}, "PBEsol": {"a_b_c_A": [5.268, 5.09, 5.105], "angles_deg": [90.0, 90.0, 99.6]}, "LDA": {"a_b_c_A": [5.213, 5.041, 5.066], "angles_deg": [90.0, 90.0, 99.5]}, "gap_eV": {"r²SCAN+rVV10": 4.33, "r²SCAN": 4.39, "PBEsol": 3.77, "LDA": 3.78, "HSE06": 5.5}, "last_filled_and_first_empty_levels'_shifts_from_the_polar_phase_eV": {"HSE06": [0.01, 0.16]}, "lowest_sites_found": [{"what": "anion vacancy", "bonded_sites": ["Ga", "Ga", "Hf"], "nearest_dopant_A": 2.0, "nearest_vacancy_A": 2.8}, {"what": "anion vacancy", "bonded_sites": ["Ga", "Ga", "Hf"], "nearest_dopant_A": 2.1, "nearest_vacancy_A": 2.8}, {"what": "anion vacancy", "bonded_sites": ["Ga", "Hf", "Hf"], "nearest_dopant_A": 2.1, "nearest_vacancy_A": 5.5}]}, "antipolar orthorhombic (Pbca)": {"search": "PET-MAD relaxed 315 starts, of which 223 kept this phase, and r²SCAN+rVV10 refined 16.", "r²SCAN+rVV10": {"a_b_c_A": [5.16, 4.979, 5.025], "volume_per_cation_site_A3": 32.28, "by_element": {"Ga": {"coordination": 5.0, "bond_A": 1.965, "bader_charge_e": 1.99}, "Hf": {"coordination": 6.6, "bond_A": 2.122, "bader_charge_e": 2.72}, "O": {"coordination": 3.3, "bond_A": 2.088, "bader_charge_e": -1.36}}}, "r²SCAN": {"a_b_c_A": [5.175, 4.994, 5.039]}, "PBEsol": {"a_b_c_A": [5.163, 4.982, 5.027]}, "LDA": {"a_b_c_A": [5.116, 4.939, 4.982]}, "gap_eV": {"r²SCAN+rVV10": 4.08, "r²SCAN": 4.13, "PBEsol": 3.51, "LDA": 3.56, "HSE06": 5.22}, "last_filled_and_first_empty_levels'_shifts_from_the_polar_phase_eV": {"HSE06": [0.08, -0.05]}, "lowest_sites_found": [{"what": "anion vacancy", "bonded_sites": ["Ga", "Ga", "Hf"], "nearest_dopant_A": 2.0, "nearest_vacancy_A": 2.8}, {"what": "anion vacancy", "bonded_sites": ["Ga", "Ga", "Hf"], "nearest_dopant_A": 2.0, "nearest_vacancy_A": 2.8}, {"what": "anion vacancy", "bonded_sites": ["Ga", "Ga", "Hf", "Hf"], "nearest_dopant_A": 2.2, "nearest_vacancy_A": 3.7}]}, "tetragonal (P4₂/nmc)": {"search": "PET-MAD relaxed 251 starts, of which 221 kept this phase, and r²SCAN+rVV10 refined 13.", "r²SCAN+rVV10": {"a_b_c_A": [5.141, 5.029, 5.057], "volume_per_cation_site_A3": 32.69, "by_element": {"Ga": {"coordination": 4.5, "bond_A": 1.907, "bader_charge_e": 2.0}, "Hf": {"coordination": 6.5, "bond_A": 2.123, "bader_charge_e": 2.72}, "O": {"coordination": 3.1, "bond_A": 2.079, "bader_charge_e": -1.36}}, "rms_shift_from_the_pure_phase_A": 0.4, "share_of_Hf_and_Zr_with_eight_bonds_of_those_that_vacancies_allow": 0.68}, "r²SCAN": {"a_b_c_A": [5.163, 5.04, 5.071]}, "PBEsol": {"a_b_c_A": [5.141, 5.031, 5.061]}, "LDA": {"a_b_c_A": [5.087, 4.99, 5.015]}, "gap_eV": {"r²SCAN+rVV10": 4.5, "r²SCAN": 4.55, "PBEsol": 3.92, "LDA": 3.94, "HSE06": 5.66}, "last_filled_and_first_empty_levels'_shifts_from_the_polar_phase_eV": {"HSE06": [-0.08, 0.22]}, "lowest_sites_found": [{"what": "anion vacancy", "bonded_sites": ["Ga", "Ga", "Ga", "Hf"], "nearest_dopant_A": 2.1, "nearest_vacancy_A": 3.6}, {"what": "anion vacancy", "bonded_sites": ["Ga", "Ga", "Hf", "Hf"], "nearest_dopant_A": 2.1, "nearest_vacancy_A": 2.6}, {"what": "anion vacancy", "bonded_sites": ["Ga", "Hf", "Hf", "Hf"], "nearest_dopant_A": 2.4, "nearest_vacancy_A": 2.6}]}, "non-polar orthorhombic (Pbcn)": {"search": "PET-MAD relaxed 307 starts, of which 230 kept this phase, and r²SCAN+rVV10 refined 8.", "r²SCAN+rVV10": {"a_b_c_A": [5.653, 4.863, 5.156], "volume_per_cation_site_A3": 35.44, "by_element": {"Ga": {"coordination": 4.7, "bond_A": 1.927, "bader_charge_e": 1.99}, "Hf": {"coordination": 5.7, "bond_A": 2.073, "bader_charge_e": 2.73}, "O": {"coordination": 2.8, "bond_A": 2.043, "bader_charge_e": -1.36}}}, "r²SCAN": {"a_b_c_A": [5.698, 4.86, 5.176]}, "PBEsol": {"a_b_c_A": [5.661, 4.87, 5.156]}, "gap_eV": {"r²SCAN+rVV10": 4.0, "r²SCAN": 4.09, "PBEsol": 3.6, "HSE06": 5.21}, "last_filled_and_first_empty_levels'_shifts_from_the_polar_phase_eV": {"HSE06": [-0.3, -0.44]}, "lowest_sites_found": [{"what": "anion vacancy", "bonded_sites": ["Ga", "Ga", "Hf"], "nearest_dopant_A": 2.0, "nearest_vacancy_A": 2.8}, {"what": "anion vacancy", "bonded_sites": ["Ga", "Ga", "Hf"], "nearest_dopant_A": 2.0, "nearest_vacancy_A": 5.3}, {"what": "anion vacancy", "bonded_sites": ["Ga", "Ga", "Hf"], "nearest_dopant_A": 2.0, "nearest_vacancy_A": 2.8}]}}, "r²SCAN+rVV10_structure_of_the_polar_phase": {"cell_A": [[10.404, 0.0, 0.0], [0.0, 9.979, 0.0], [0.0, 0.0, 10.072]], "fractional_positions": {"Ga": "0.0122 0.9787 0.0277; 0.2322 0.4861 0.2780; 0.4611 0.2360 0.2935; 0.5149 0.4821 0.5224; 0.4770 0.7655 0.7566; 0.7571 0.5005 0.2486", "Hf": "0.0201 0.0015 0.5016; 0.9877 0.2394 0.2396; 0.9691 0.2496 0.7340; 0.0263 0.5132 0.9974; 0.0094 0.5086 0.4964; 0.9847 0.7346 0.2456; 0.9887 0.7438 0.7476; 0.2348 0.0112 0.2496; 0.2493 0.9896 0.7585; 0.2822 0.2715 0.0308; 0.2591 0.2380 0.5182; 0.2387 0.5156 0.7349; 0.2623 0.7460 0.9911; 0.2713 0.7276 0.4854; 0.5125 0.0218 0.0031; 0.5126 0.0001 0.4965; 0.4774 0.2428 0.7514; 0.5209 0.5268 0.9723; 0.4741 0.7392 0.2332; 0.7338 0.0088 0.2341; 0.7301 0.0124 0.7454; 0.7722 0.2456 0.9903; 0.7553 0.2452 0.4762; 0.7347 0.5177 0.7368; 0.7701 0.7454 0.9963; 0.7683 0.7550 0.5065", "O": "0.1430 0.1487 0.1186; 0.1109 0.1460 0.3819; 0.1333 0.1451 0.6582; 0.0943 0.4061 0.1731; 0.1814 0.4034 0.4396; 0.0653 0.4149 0.6735; 0.1948 0.4147 0.9240; 0.1286 0.6619 0.1127; 0.1109 0.6314 0.3673; 0.1309 0.6501 0.6158; 0.1234 0.6475 0.8658; 0.0650 0.9141 0.1943; 0.1871 0.9056 0.4268; 0.0767 0.9092 0.6778; 0.1658 0.9291 0.9347; 0.3961 0.1179 0.1439; 0.3566 0.1016 0.3900; 0.3861 0.0933 0.6372; 0.3439 0.1308 0.8882; 0.3556 0.3624 0.1988; 0.4328 0.3270 0.4599; 0.3124 0.3362 0.6899; 0.4463 0.3500 0.9365; 0.3947 0.6273 0.0877; 0.3577 0.6064 0.3386; 0.3759 0.5827 0.5938; 0.3756 0.6214 0.8483; 0.3210 0.8514 0.1637; 0.4371 0.8307 0.4135; 0.3240 0.8293 0.6647; 0.4102 0.8760 0.8985; 0.6488 0.1415 0.1090; 0.6046 0.1384 0.3594; 0.6314 0.1429 0.6129; 0.6096 0.1453 0.8664; 0.6611 0.4112 0.3908; 0.5671 0.4110 0.6926; 0.6922 0.4206 0.9251; 0.6308 0.6053 0.1468; 0.6394 0.6187 0.5731; 0.6188 0.6629 0.8533; 0.5718 0.8975 0.1567; 0.6777 0.9017 0.4088; 0.5776 0.8899 0.6609; 0.6799 0.9127 0.9221; 0.8963 0.1027 0.1061; 0.8585 0.1107 0.3572; 0.8801 0.1100 0.6053; 0.8622 0.1186 0.8545; 0.8229 0.3432 0.1693; 0.9256 0.3465 0.4133; 0.8145 0.3503 0.6555; 0.9477 0.3392 0.9200; 0.8879 0.6007 0.1202; 0.8482 0.6132 0.3691; 0.8859 0.6131 0.6226; 0.8700 0.6086 0.8695; 0.8193 0.8380 0.1714; 0.9360 0.8398 0.4280; 0.8253 0.8476 0.6771; 0.9306 0.8423 0.9306"}}, "notes_on_the_results": {"doubts": ["The cell that is listed as tetragonal is so only on average. It has distorted with the cell's own period, and only 68% of the Hf and Zr that could have eight bonds keep them. An undistorted tetragonal phase would lie higher.", "In LDA, the Pbcn phase relaxed to a structure nearer to the polar phase. It ended 0.37 Å rms from the pure polar phase, with 5 atoms over 0.7 Å from its sites, and 46% of the way to the tetragonal phase."]}, "run_times": ["one phase's search with PET-MAD, and its r²SCAN+rVV10 relaxations in our DFT code, 14 runs (93 atoms): 1,295 to 3,370 s each on 4 vCPUs (AMD EPYC).", "one phase's search with PET-MAD, and its r²SCAN+rVV10 relaxations in our DFT code, 6 runs (93 atoms): 1,786 to 4,882 s each on 8 vCPUs (AMD EPYC).", "tighter r²SCAN+rVV10 relaxations of the phases in our DFT code, 14 runs (93 atoms): 76 to 174 s each on 8 vCPUs (Intel Xeon).", "r²SCAN+rVV10 single points in our DFT code, with a search for lower electronic states and Bader charges (93 atoms): 561 s on 16 vCPUs (AMD EPYC).", "the phases, bands and saddle relaxed again in r²SCAN, in our DFT code, with steps from PET-MAD (93 atoms): 663 s on 8 vCPUs (AMD EPYC).", "tighter r²SCAN relaxations of the phases in our DFT code (93 atoms): 606 s on 8 vCPUs (Intel Xeon).", "r²SCAN single points in our DFT code, with a search for lower electronic states (93 atoms): 248 s on 16 vCPUs (AMD EPYC).", "the phases, bands and saddle relaxed again in PBEsol, in our DFT code, with steps from PET-MAD (93 atoms): 482 s on 8 vCPUs (AMD EPYC).", "tighter PBEsol relaxations of the phases in our DFT code (93 atoms): 448 s on 8 vCPUs (Intel Xeon).", "PBEsol single points in our DFT code, with a search for lower electronic states (93 atoms): 67 s on 16 vCPUs (AMD EPYC).", "the phases, bands and saddle relaxed again in LDA, in our DFT code, with steps from PET-MAD (93 atoms): 792 s on 8 vCPUs (AMD EPYC).", "tighter LDA relaxations of the phases in our DFT code (93 atoms): 334 s on 8 vCPUs (Intel Xeon).", "LDA single points in our DFT code, with a search for lower electronic states (93 atoms): 52 s on 16 vCPUs (AMD EPYC).", "HSE06 single points in our DFT code, with a search for lower electronic states (93 atoms): 91 s on one H200.", "r²SCAN+rVV10 single points in our DFT code, with a search for lower electronic states, 2 runs (93 atoms): 94 to 108 s each on 16 vCPUs (AMD EPYC).", "HSE06 single points in our DFT code, with a search for lower electronic states (93 atoms): 31 s on one H100."]}